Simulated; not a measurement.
{"formula": "CaYCu2Ge2", "space_group": "P-3m1", "property": "optical response and colour of a metal", "method": {"name": "r²SCAN", "program": "dft", "known_error": "In our tests on 21 metals, its reflectance near 633 nm missed the measured one by 4 percentage points in the median, but by 19 to 28 in copper, TiN and AuAl₂, and in an earlier test by 38 in VN."}, "notes": ["The spectrum is that of independent particles, without local fields or spin–orbit coupling. The free electrons' damping isn't calculated, but taken as 0.1 eV. The transitions between bands are smeared by 0.1 eV, and their lifetimes, which would smooth peaks and dips, are left out.", "A reflectance is a flat surface's at normal incidence, and the colour is that of its mirror reflection in daylight. They and ε are means over polarisations. The film is free-standing and has that mean ε, and the sunlight is AM1.5G. The sphere is far smaller than the wavelength, and a value for a range is a mean over photon energy. The dip is the lowest clear local minimum from 390 to 750 nm, and its place is only rough.", "r²SCAN puts the filled d bands of Cu too high, so any transitions from them begin too low, in a true metal by some tenths of an eV.", "The lowest plasmon is taken as the first energy at which ε₁ rises through zero with an ε₂ under 2, or under 5 if that zero is sharp. The strongest peak of energy loss can lie far higher."], "values": {"unscreened_plasma_energy_of_free_electrons_eV": 3.59, "least_unscreened_plasma_energy_over_polarisations_eV": 1.49, "polarisation_of_plasmon_and_onset": "across c", "lowest_plasmon_eV": 2.91, "interband_onset_eV": null, "width_of_clear_window_above_plasmon_eV": 0.0, "reflectance_percent": {"450 nm": 39, "550 nm": 58, "633 nm": 61, "650 nm": 60}, "permittivity_at_633_nm": {"ε1": -7.6, "ε2": 16}, "dip_in_reflectance": {"wavelength_nm": 410, "reflectance_percent": 23}, "interband_ε2": {"0.5 eV": 28, "0.75 eV": 31, "1 eV": 32, "1.25 eV": 37, "1.5 eV": 23, "2 eV": 15, "3 eV": 4.5, "5 eV": 8.2}, "plasmonic_quality_−ε1/ε2_at_633_nm": 0.47, "colour_CIELAB": {"L*": 80, "a*": -4, "b*": 19, "C*": 19}, "sunlight_absorbed_by_an_opaque_piece_percent": 43, "daylight_through_a_10_nm_film_percent": 39, "width_of_hyperbolic_range_eV": 0.05, "absorption_of_a_small_sphere_in_water_um2_per_um3": {"400 to 700 nm": 30, "700 to 1350 nm": 5.4}, "mean_interband_ε2_from_800_to_2500_nm": 31}, "structure": {"cell": {"a": 4.133, "c": 8.089}, "sites": [["Ca", "1a", 0, 0, 0], ["Y", "1b", 0, 0, 0.5], ["Cu", "2d", "1/3", "2/3", 0.2596], ["Ge", "2d", "1/3", "2/3", 0.7397]], "relaxed_in": "r²SCAN", "starting_structure": "a calculated one from the Alexandria database"}, "ground_state": {"method": "r²SCAN", "program": "dft", "energy_above_hull_meV_per_atom": 0, "magnetic_order": "none"}, "notes_on_the_results": {"notes": ["The free electrons' plasma energy is 3.59 eV (4.3 across c and 1.5 along c). The plasmon is given for light polarised across c, where the crystal conducts best. With the transitions between bands, the lowest plasmon lies at 2.91 eV, where that polarisation's ε₁ rises through zero and ε₂, with the free electrons' part, is 3.5. With such a loss a zero counts only if its width is under a fifth of its energy, and this one's width is 0.54 eV. By axis, the lowest plasmons are: 2.91 eV across c and none under 8 eV (a zero at 0.24 eV is too damped) along c.", "Up to 8 eV, the mean ε₂ of the transitions between bands has local peaks of 38 at 1.2 eV and 9.3 at 4.5 eV. For light polarised across c, the ε₂ of the transitions between bands is already over 1 at 0.3 eV, the lowest energy that is looked at, so no onset is given. It is over 1 at the plasmon, so no clear window, in which it would stay under 1, opens there.", "At 633 nm, depending on the polarisation, it reflects 63% across c and 57% along c, a contrast of 6 points.", "Between 0.5 and 5 eV, a small sphere of it in water absorbs with its most prominent peak at 2.72 eV, where its cross-section for each volume is 61 μm² per μm³ and ε is −2.9 + 3.7i for the polarisation that absorbs most. The sphere's plasmon needs ε₁ near −3.5 and a small ε₂.", "From 0.38 eV to 0.43 eV the crystal is hyperbolic: ε₁ is negative for one polarisation and positive for another, and in both larger in size than ε₂. The loss matters least at 0.40 eV, where ε is −71 + 62i across c and 19 + 15i along c. Its lower end is set by the positive ε₁, and just beyond it ε is 16 + 16i along c. Its upper end is set by the negative ε₁, and just beyond it ε is −55 + 57i across c."]}, "run_times": {"this_property": ["r²SCAN single point with independent-particle optics (6 atoms, 576 k-points, 89 bands, k·p interpolation between the k-points): 54 s on 4 vCPUs (AMD EPYC)."]}}